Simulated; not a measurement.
{"formula": "HfTa3C2", "space_group": "P-3m1", "property": "Bader charges", "method": {"name": "r²SCAN, with Bader's analysis of the density", "program": "our DFT code", "known_error": "In our tests on over 100 crystals, our DFT code's and VASP's mean charges of an element differed by 0.01 e in the median, and by about 0.3 e at most, in perchlorates, where our DFT code's match a calculation with all the electrons."}, "notes": ["A Bader charge is not an oxidation state: in a salt it's usually smaller, and in an alloy it also counts how the atoms share the space.", "Our own script averages the atoms' charges, and gives any maximum of the density on a bond between two like atoms of a non-metal or metalloid to those atoms.", "Electrons between the atoms, as in an electride, count as an atom's unless the density has a maximum there.", "The values leave out spin–orbit coupling."], "structure": {"cell": {"a": 6.292, "c": 5.026}, "sites": [["Hf", "2d", "1/3", "2/3", 0.2719], ["Ta", "6i", 0.1663, 0.8337, 0.7558], ["C", "1a", 0, 0, 0], ["C", "3e", 0.5, 0, 0]], "relaxed_in": "r²SCAN", "starting_structure": "a calculated one from the Alexandria database"}, "values": {"mean_charges_e": {"Hf": 1.51, "Ta": 0.85, "C": -2.04}, "mean_basin_volumes_Å3": {"Hf": 13.3, "Ta": 16.5, "C": 11.7}}, "ground_state": {"method": "r²SCAN", "program": "our DFT code", "energy_above_hull_meV_per_atom": 35, "magnetic_order": "none"}, "run_times": {"this_property": ["Our DFT code, r²SCAN single point with Bader charges (12 atoms, 576 k-points): 43 s on 4 vCPUs (AMD EPYC)."]}}